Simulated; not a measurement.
{"material": "amorphous As₃₁Ge₇Se₆₂", "family": "infrared chalcogenide glasses", "design": {"base": "Se", "second": "Ge", "second_percent": 7, "third": "As", "third_percent": 31, "fourth": null, "fourth_percent": 0}, "nominal_atomic_percent": {"As": 31.0, "Ge": 7.0, "Se": 62.0}, "method": "One cell of this glass, which learned potentials quenched from the melt and DFT then relaxed. One cell's values scatter about the glass's. The melts were cooled under a load, which was chosen to bring six trial glasses near their measured densities. So fast a quench leaves more disorder than a real glass has, and the composition may really crystallise or unmix. VASP then calculated the cells in r²SCAN+rVV10 at one k-point, without spin. A cell counts as relaxed if no force is over 0.15 eV/Å. A learned potential proposes how the ions follow a strain or a field, and directions in which it slides are pinned. That can leave one cell's modulus a fifth too high. The moduli are Voigt's averages, an upper bound. Neighbours are counted within 0.4 Å of the sum of their covalent radii but not across four-membered rings, and their means are over the atoms. The mean bond length averages each kind of bond's median. The formation energy is from the elements' crystals and molecules, whose runs had their own cutoff and k-meshes, with no correction. The electrons' responses are plain r²SCAN's. The spectrum is of independent electrons on a finer mesh, with the empty bands raised by HSE06's shift. Tauc's line is fitted where α is 100,000 to 400,000 per cm. The index is at 1550 nm, from that spectrum alone. The index leaves out the defects' absorption, below the Tauc gap or under 0.25 eV in r²SCAN. A nearly gapless cell's index can be a fifth from the others'.", "check_against_measurements": {"summary": "Against measurements on chalcogenide films and glasses, this method's mean error, and its root-mean-square error in a change, were: density 3% low and 4% (32 cases, and 1 with no value); Young's modulus 14% low and 20% (32 cases); index 7% high and 11% (18 cases); dielectric constant κ 4% high and 24% (8 cases, and 2 with no value); Tauc gap 22% low and 29% (27 cases). Over amorphous materials of all sorts, they were 1% high and 2% for 50 bond lengths, and 1% high and 13% for 53 coordination numbers. Between like materials the Tauc gap did no better than predicting no change. There were too few cases to judge dielectric constant κ. No formation energy or thermal conductivity was compared.", "properties": {"density": {"bar": "met", "least_change_taken_as_resolved": "10%"}, "Young's modulus": {"bar": "missed, with an error in a change of 20%, against a bar of 13% and 44% for predicting no change", "least_change_taken_as_resolved": "22%"}, "refractive index": {"bar": "missed, with an error in a change of 11%, against a bar of 3.5% and 22% for predicting no change", "least_change_taken_as_resolved": "13%"}, "mean bond length": {"bar": "missed, with an error in a change of 2.7% among films, against a bar of 2% and 22% for predicting no change", "least_change_taken_as_resolved": "4%"}, "mean coordination number": {"bar": "missed, with an error in a change of 13% (15% among films), against a bar of 10% and 69% for predicting no change", "least_change_taken_as_resolved": "17%"}}, "failed": {"Tauc gap, between like materials": "an error in a change of 29%, against a bar of 9% and 24% for predicting no change"}}, "atoms_in_the_cell": {"As": 30, "Ge": 7, "Se": 60}, "density_g_per_cm3": 4.332, "youngs_modulus_gpa": 13.404, "mean_coordination": 2.454, "mean_bond_length_angstrom": 2.419, "formation_energy_ev_per_atom": -0.069, "bulk_modulus_gpa": 12.843, "shear_modulus_gpa": 5.054, "failures": [], "structure_from_the_learned_potential": {"cubic_cell_side_angstrom": 14.235, "positions_angstrom": {"As": [[12.906, 13.987, 12.016], [6.711, 2.659, 3.985], [10.159, 2.564, 1.252], [5.072, 0.623, 9.096], [7.062, 3.182, 7.263], [5.72, 8.573, 12.433], [5.12, 12.215, 4.716], [11.252, 6.491, 13.624], [8.034, 10.065, 7.337], [10.984, 6.095, 1.885], [4.461, 6.48, 8.129], [11.755, 11.792, 7.174], [2.96, 6.744, 4.432], [11.105, 9.275, 3.432], [5.717, 6.533, 1.713], [8.295, 4.483, 12.934], [4.53, 13.885, 1.583], [10.848, 10.472, 11.094], [4.65, 2.944, 0.92], [3.844, 11.538, 10.09], [1.533, 1.508, 1.846], [0.649, 7.586, 0.059], [12.829, 1.933, 3.671], [1.985, 9.016, 11.577], [0.043, 2.353, 10.14], [12.841, 4.349, 4.437], [8.819, 12.827, 5.395], [3.085, 9.257, 7.191], [10.616, 7.294, 9.054], [3.239, 11.824, 2.054]], "Ge": [[13.881, 7.548, 3.643], [12.357, 4.31, 7.701], [10.578, 12.275, 13.947], [3.308, 3.792, 9.696], [0.281, 13.026, 9.039], [6.989, 5.416, 10.202], [7.943, 13.812, 0.067]], "Se": [[7.894, 1.875, 0.689], [14.221, 3.76, 6.346], [13.029, 8.985, 1.931], [0.508, 10.737, 8.389], [11.985, 7.701, 5.048], [3.514, 7.389, 2.187], [8.604, 9.752, 10.303], [2.048, 7.396, 8.217], [1.131, 4.514, 10.331], [4.59, 5.546, 10.772], [7.821, 3.304, 10.806], [4.892, 9.784, 8.833], [13.549, 5.886, 13.244], [4.741, 7.858, 5.843], [5.8, 12.929, 10.331], [7.074, 4.627, 5.371], [3.565, 1.634, 10.665], [1.551, 8.696, 4.48], [13.494, 2.341, 1.411], [5.713, 13.281, 13.772], [10.704, 4.348, 12.7], [0.269, 9.679, 13.097], [6.4, 8.549, 0.495], [3.908, 4.191, 7.422], [1.698, 13.874, 0.465], [9.499, 7.93, 2.256], [10.645, 9.967, 13.407], [13.739, 1.973, 12.47], [10.157, 8.894, 7.214], [12.74, 6.61, 8.132], [5.319, 5.075, 14.096], [9.343, 2.238, 7.081], [1.521, 0.22, 7.576], [10.384, 4.21, 6.367], [12.067, 8.496, 10.567], [9.293, 13.526, 12.351], [7.276, 6.327, 8.126], [12.373, 13.816, 8.481], [10.451, 1.56, 3.422], [4.52, 3.447, 3.26], [11.236, 12.821, 5.093], [12.035, 3.087, 9.681], [2.834, 12.923, 4.175], [8.064, 6.706, 11.881], [2.358, 3.34, 0.439], [2.56, 7.063, 12.844], [3.846, 10.45, 12.427], [6.075, 1.405, 5.939], [13.904, 11.183, 6.245], [8.634, 12.397, 7.769], [8.148, 10.549, 4.916], [7.203, 10.45, 12.06], [3.624, 13.489, 7.632], [4.953, 10.41, 3.19], [0.789, 12.948, 11.351], [9.143, 12.467, 1.602], [12.769, 13.175, 0.044], [6.334, 13.703, 3.239], [0.31, 5.366, 2.984], [9.078, 4.635, 1.921]]}}, "structure_relaxed_by_dft": {"cubic_cell_side_angstrom": 14.215, "positions_angstrom": {"As": [[12.857, 13.798, 11.962], [6.727, 2.676, 3.935], [10.161, 2.643, 1.274], [5.03, 0.574, 8.934], [6.934, 3.214, 7.227], [6.061, 8.089, 12.573], [5.173, 12.308, 4.644], [11.174, 6.592, 13.79], [8.085, 10.13, 7.318], [10.971, 6.079, 2.063], [4.401, 6.472, 8.06], [11.815, 11.752, 6.958], [3.106, 6.758, 4.434], [11.203, 9.233, 3.756], [5.859, 6.257, 1.768], [8.194, 4.487, 13.069], [4.488, 13.916, 1.498], [10.82, 10.484, 11.236], [4.584, 2.923, 0.758], [3.779, 11.519, 10.047], [1.478, 1.578, 1.794], [0.642, 7.689, 0.1], [12.859, 1.915, 3.606], [1.898, 9.197, 11.576], [14.131, 2.245, 10.071], [12.854, 4.303, 4.483], [8.824, 12.914, 5.377], [3.231, 9.342, 7.069], [10.608, 7.34, 9.176], [3.255, 11.797, 2.018]], "Ge": [[13.993, 7.484, 3.715], [12.197, 4.264, 7.801], [10.548, 12.26, 14.012], [3.194, 3.741, 9.6], [0.285, 12.902, 8.946], [6.845, 5.303, 10.178], [7.932, 13.852, 0.02]], "Se": [[7.904, 1.976, 0.598], [14.07, 3.633, 6.474], [12.982, 8.908, 2.085], [0.529, 10.651, 8.134], [12.228, 7.62, 5.27], [3.761, 7.337, 2.206], [8.608, 9.798, 10.29], [2.065, 7.446, 7.947], [1.019, 4.403, 10.31], [4.446, 5.494, 10.73], [7.688, 3.248, 10.983], [4.885, 9.687, 8.866], [13.455, 5.981, 13.317], [4.893, 7.853, 5.865], [5.734, 12.916, 10.25], [6.932, 4.677, 5.334], [3.474, 1.553, 10.477], [1.724, 8.724, 4.272], [13.404, 2.295, 1.311], [5.718, 13.353, 13.655], [10.614, 4.523, 12.706], [0.224, 9.802, 13.193], [6.801, 8.223, 0.609], [3.792, 4.165, 7.347], [1.728, 13.882, 0.469], [9.524, 7.905, 2.674], [10.468, 9.928, 13.512], [13.681, 1.804, 12.414], [10.145, 8.848, 7.219], [12.735, 6.49, 8.424], [5.235, 5.103, 13.968], [9.237, 2.305, 7.04], [1.486, 0.211, 7.534], [10.247, 4.349, 6.461], [12.093, 8.541, 10.64], [9.34, 13.509, 12.346], [7.294, 6.255, 8.162], [12.324, 13.667, 8.469], [10.452, 1.644, 3.444], [4.586, 3.509, 3.095], [11.227, 12.949, 4.976], [11.86, 2.947, 9.721], [2.885, 13.0, 4.084], [8.003, 6.733, 11.788], [2.286, 3.42, 0.383], [2.504, 7.216, 12.835], [3.734, 10.625, 12.312], [6.015, 1.415, 5.848], [13.979, 11.287, 5.994], [8.805, 12.439, 7.756], [8.172, 10.606, 4.91], [7.062, 10.267, 11.952], [3.58, 13.462, 7.413], [5.02, 10.467, 3.17], [0.772, 12.776, 11.266], [9.078, 12.57, 1.662], [12.797, 13.041, 0.027], [6.37, 13.786, 3.097], [0.452, 5.262, 3.155], [9.021, 4.678, 1.976]]}}, "run_times": ["melt and quench on a learned NEP in LAMMPS, and an anneal on PET-MAD-S 1.6, 6 runs (97 to 103 atoms): 962 to 1,204 s each on 4 vCPUs (AMD EPYC).", "r²SCAN+rVV10 relaxation in VASP, 6 runs (97 to 103 atoms): 338 to 2,059 s each on 16 vCPUs (AMD EPYC, Intel Xeon).", "r²SCAN response to a field in VASP, 3 runs (97 to 103 atoms): 1,924 to 2,221 s each on 16 vCPUs (AMD EPYC).", "r²SCAN+rVV10 force constants in VASP, 3 runs (97 to 103 atoms): 623 to 810 s each on 16 vCPUs (AMD EPYC).", "r²SCAN+rVV10 elastic constants in VASP, 6 runs (97 to 103 atoms): 847 to 1,156 s each on 16 vCPUs (AMD EPYC, Intel Xeon).", "HSE06 levels in VASP, 4 runs (97 to 103 atoms): 161 to 304 s each on 16 vCPUs (AMD EPYC, Intel Xeon).", "r²SCAN optical spectrum in VASP, 4 runs (97 to 103 atoms): 365 to 604 s each on 16 vCPUs (AMD EPYC, Intel Xeon).", "r²SCAN response to a field in VASP, with no result: 161 s on 16 vCPUs (AMD EPYC)."]}